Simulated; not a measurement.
{"formula": "Na3Y3PaSe8", "space_group": "R-3m", "property": "a calculation that gave no result", "of": {"calculation": "an absorption spectrum", "settings": {"gap": "HSE06", "wavelength": 589, "thickness": 500}}, "method": {"name": "an absorption spectrum, for the crystal as relaxed in r²SCAN+rVV10", "program": "dft"}, "notes": ["The remaining notes are on the crystal's structure and ground state.", "Few compounds of Pa have been made, so a missing competing phase is likelier than usual.", "A partly filled 5f shell has several states in r²SCAN, and a calculation can end in one that is up to 0.1 eV per atom above the lowest, with another gap and another ranking of the magnetic orders.", "With moments on an open 5f shell, the gap in r²SCAN+rVV10 was typically one to two thirds of HSE06's in our tests, both without spin–orbit coupling, which may narrow them.", "With spin–orbit coupling a gap in r²SCAN+rVV10 is usually too narrow, so it needn't be nearer the real one than the gap without.", "r²SCAN+rVV10 can choose the wrong magnetic order, or give one to a crystal that really has none."], "caution": "The crystal's structure or ground state is in some doubt; see the notes after the results.", "structure": {"cell": {"a": 8.258, "c": 20.563}, "sites": [["Na", "9d", 0.5, 0, 0.5], ["Y", "9e", 0.5, 0, 0], ["Pa", "3a", 0, 0, 0], ["Se", "6c", 0, 0, 0.2556], ["Se", "18h", 0.1669, 0.8331, 0.0773]], "relaxed_in": "r²SCAN+rVV10", "starting_structure": "a calculated one from the Alexandria database"}, "ground_state": {"method": "r²SCAN+rVV10", "program": "dft", "energy_above_hull_meV_per_atom": 23, "magnetic_order": "antiferromagnetic", "kind_of_order_is_decided_in_this_method": false}, "notes_on_the_results": {"notes": ["It was stopped before it finished.", "The remaining notes are on the crystal's structure and ground state.", "The ground state's moments on protactinium are the spins alone, without the orbital moments that spin–orbit coupling brings. The real moments on protactinium, and their order, may be quite different, or they may vanish.", "The magnetic order is undecided, since the lowest states are too close to rank with confidence. The spins lie 8.3 Å or more apart and hardly couple, so they would be paramagnetic at all but the lowest temperatures.", "The gap depends on the order: in r²SCAN+rVV10 and on the same k-points, another state, with a net moment of 1.0 μB per formula unit, has a gap that is 0.05 eV narrower.", "The ground state's band edges weren't searched for again with spin–orbit coupling, so its gap with that may be too wide."]}, "run_times": {"this_calculation": ["r²SCAN+rVV10 single point with independent-particle optics, unfinished (30 atoms, 64 k-points, 199 empty bands, spin-polarised): 5.0 h on 16 vCPUs (Intel Xeon)."]}}